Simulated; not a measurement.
{"formula": "AlNbO4", "space_group": "C2/m", "property": "band gap", "method": {"name": "HSE06, without phonons or spin–orbit coupling, but for the values that name the coupling", "program": "dft"}, "notes": ["HSE06's band edges were sought on its k-mesh, at points where the ground state's bands lie at or near their edges, and where its own levels pointed to a narrower gap. So a place that symmetry doesn't fix is usually taken from those bands, and is only rough.", "Coordinates of k are in the reciprocal axes of the conventional cell."], "caution": "The crystal's structure or ground state is in some doubt; see the notes after the results.", "structure": {"cell": {"a": 12.108, "b": 3.766, "c": 37.151, "beta": 90.74}, "sites": [["Al", "4i", 0.0141, 0, 0.2206], ["Al", "4i", 0.1445, 0, 0.0524], ["Al", "4i", 0.1831, 0, 0.3875], ["Al", "4i", 0.3073, 0, 0.115], ["Al", "4i", 0.3528, 0, 0.5538], ["Al", "4i", 0.4778, 0, 0.2798], ["Nb", "4i", 0.0104, 0, 0.1228], ["Nb", "4i", 0.1543, 0, 0.9548], ["Nb", "4i", 0.1808, 0, 0.29], ["Nb", "4i", 0.3101, 0, 0.2116], ["Nb", "4i", 0.3506, 0, 0.4563], ["Nb", "4i", 0.4797, 0, 0.3774], ["O", "4i", 0.0032, 0, 0.9389], ["O", "4i", 0.0066, 0, 0.2741], ["O", "4i", 0.023, 0, 0.383], ["O", "4i", 0.0264, 0, 0.1711], ["O", "4i", 0.1408, 0, 0.0026], ["O", "4i", 0.1456, 0, 0.7836], ["O", "4i", 0.1575, 0, 0.1048], ["O", "4i", 0.1621, 0, 0.8902], ["O", "4i", 0.165, 0, 0.228], ["O", "4i", 0.176, 0, 0.4404], ["O", "4i", 0.1927, 0, 0.5493], ["O", "4i", 0.194, 0, 0.3381], ["O", "4i", 0.2934, 0, 0.1636], ["O", "4i", 0.3152, 0, 0.0598], ["O", "4i", 0.3196, 0, 0.9488], ["O", "4i", 0.3263, 0, 0.2734], ["O", "4i", 0.3346, 0, 0.394], ["O", "4i", 0.3457, 0, 0.6067], ["O", "4i", 0.3622, 0, 0.7155], ["O", "4i", 0.3637, 0, 0.5044], ["O", "4i", 0.4668, 0, 0.118], ["O", "4i", 0.4667, 0, 0.3292], ["O", "4i", 0.4852, 0, 0.2268], ["O", "4i", 0.4958, 0, 0.4397]], "relaxed_in": "r²SCAN", "starting_structure": "a calculated one from the Materials Project"}, "values": {"band_gap_eV": 4.52, "gap_type": "indirect", "valence_top_at": "near k = (1, 0.21, −0.25)", "conduction_bottom_at": "zone-boundary point k = (0, 0, 0.5)", "least_direct_gap_eV": 4.65, "least_direct_gap_at": "zone-boundary point k = (1, 0, −0.5)", "band_gap_with_spin_orbit_eV": 4.52}, "ground_state": {"method": "r²SCAN", "program": "dft", "energy_above_hull_meV_per_atom": 14, "band_gap_eV": 3.41, "magnetic_order": "none"}, "notes_on_the_results": {"notes": ["Spin–orbit coupling doesn't change the gap in r²SCAN on this structure, and so is taken not to change HSE06's.", "The remaining notes are on the crystal's structure and ground state.", "The crystal's relaxation began in space group P-1 with 72 atoms in the primitive cell, and ended within 0.03 Å of the higher symmetry of space group C2/m.", "The crystal lies 14 meV per atom above another structure of this formula, one from the Materials Project in space group C2/m too but with its atoms arranged differently."], "on_the_method": {"known_error": "In our tests on 35 oxides of early transition metals to which it gave over 4 eV, HSE06's gap was always wider than the measured one, mostly an edge of absorption, by 1.0 eV on average."}}, "run_times": {"this_property": ["HSE06 single point with band energies (72 atoms, 15 k-points, bands at 11 k-points): 2.1 min on 32 vCPUs (Intel Xeon).", "r²SCAN+SOC single point with band energies (72 atoms, 24 k-points, with a search for the band edges over many further k-points): 75 s on 16 vCPUs (AMD EPYC).", "Together these used 88 vCPU-minutes.", "Of these, the runs added for a study of the band edges with spin–orbit coupling (methods run: r²SCAN+SOC) used 20 vCPU-minutes.", "A calculation may also rest on runs that weren't added for it."]}}